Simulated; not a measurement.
{"formula": "C", "space_group": "Fd-3m", "property": "point defect", "of": {"defect": "interstitial Na"}, "method": {"name": "DD-RSH-CAM supercell at one k-point, with the atoms relaxed from where r²SCAN left them after a search in PBEsol, and corrected for its size, with r²SCAN's changes of energy in a larger supercell of 280 atoms", "program": "VASP 6.6.1, with our DFT code for the band gap and the permittivities, and pydefect 0.10.1 for the correction", "known_error": "This sort of defect wasn't checked systematically, but donors' levels deeper than 0.1 eV were 0.4 eV from measured ones on average, and anion vacancies' 0.2 eV; those tests had no larger supercell and no relaxation in the hybrid. This method failed a later check on impurities of many sorts, though it would have passed without the cases in Ge. It missed 6 of 24 measured levels, and we allowed at most a fifth. With each missed one put at a band edge, it was off by 19% of the gap on average, and a guess of mid-gap by 28%. That leaves out 82 more, which it hadn't settled or hadn't been run for. Of the 17 in hosts other than Ge it missed 3, and was off by 14%, against that guess's 25%."}, "notes": ["Charges from +1 to −3 were calculated, in a supercell of 128 atoms whose images lie 10.1 Å apart. There, at one mean-value k-point, away from Γ, VASP relaxed seven defect structures with PBEsol, and then, with r²SCAN, the best at each charge that the defect held. A relaxation stops, often at its first step in the second functional, once it is predicted to gain under 4 meV more in the first or 8 meV in the second, and that gain is counted. One that runs out of steps may have up to 50 meV left. The size correction (after Kumagai and Oba) uses a static permittivity of 5.8.", "VASP then relaxed the perfect cell and five of the defect's structures in DD-RSH-CAM, on the same lattice. The perfect cell's atoms hardly moved. The valence-band top is the perfect cell's highest level, moved by r²SCAN's step from its k-point to the true top, and the gap of 5.6 eV is DD-RSH-CAM's by our DFT code. DD-RSH-CAM's share of exact exchange falls from 100% at short range to 17% at long range, which is the inverse of the crystal's electronic permittivity, and is half way between at 0.3 Å.", "The remaining notes are on the crystal's structure and ground state.", "A real form can lie above another if it is made at high pressure or temperature. DFT can also misrank two forms, as r²SCAN puts rutile above anatase, and hcp Co above bcc.", "The gap in r²SCAN is typically 20 to 30% too narrow, by our tests."], "caution": "Some of these results are doubtful; see the notes after them.", "structure": {"origin_choice": 2, "cell": {"a": 3.56}, "sites": [["C", "8a", 0.125, 0.125, 0.125]], "relaxed_in": "r²SCAN", "starting_structure": "a measured one from the Crystallography Open Database"}, "values": {"host_band_gap_eV": 5.57, "stable_charges": [1, 0], "further_charges_may_be_stable": true, "transition_levels": [{"charges": "+1/0", "above_valence_band_eV": 4.08, "below_conduction_band_eV": 1.5}], "capture_of_a_carrier": {"charge_before": 0, "captures": "hole", "zero_phonon_line_eV": 4.08, "relaxation_energy_eV": 1.28, "mean_phonon_energy_meV": 58, "huang_rhys_factor": 22.1, "classical_barrier_to_nonradiative_capture_eV": 1.52, "emission_peak_if_radiative_eV": 2.79, "emission_width_at_300_K_eV": 0.71}}, "ground_state": {"method": "r²SCAN", "program": "our DFT code", "energy_above_hull_meV_per_atom": 113, "magnetic_order": "none"}, "notes_on_the_results": {"notes": ["The study in r²SCAN has these doubts. A charge more negative than 0 would be unusual for this defect, and isn't counted. Whether a charge more negative than 0 is stable isn't known, since that turns on an energy that this method can't give. The hybrid started only from its structures, so a level beside a charge of −1 isn't settled here either.", "With r²SCAN, VASP also relaxed the states that are stable or nearly so in a larger supercell, of 280 atoms whose images lie 12.8 Å apart, and corrected them likewise. That changed their energies by −0.14 eV at +1, −0.30 eV at 0, −0.56 eV at −1 and −0.55 eV at −2. DD-RSH-CAM wasn't run in that cell, and its energies at those charges are given the same changes. A still larger cell might move a level by up to as much again, either way.", "As the Fermi level rises through the gap, the defect's charge seems to go from +1 to 0, then −1. (+1/0) lies 4.08 eV above the valence-band top and 1.50 eV below the conduction-band bottom. (0/−1) isn't settled, and came out 4.65 eV above the valence-band top and 0.92 eV below the conduction-band bottom.", "Counting from the valence-band top, the study from r²SCAN's energies, in HSE06's gap of 5.3 eV, has (+1/0) at 3.81 eV; (0/−1) at 4.44 eV. That puts (+1/0) 1.50 eV and (0/−1) 0.86 eV below HSE06's conduction-band bottom. Not all of that study's levels are settled.", "At a charge of +1, it has 10 C at 1.72 to 1.91 Å. At a charge of 0, with one unpaired electron and 72% of the atoms' spin on two C, it has 10 C at 1.73 to 2.02 Å. At a charge of −1, it has 10 C at 1.73 to 2.08 Å.", "The defect's own relaxation in DD-RSH-CAM gained 0.02 eV at +1, 0.02 eV at 0, 0.03 eV at −1, 0.12 eV at −2 and 0.03 eV at −3.", "At a charge of 0 the defect can capture a hole from the valence-band top, which frees 4.08 eV. The atoms then move, by 1.8 amu^½ Å in mass-weighted distance, and give 1.28 eV to phonons, so the emission peaks at 2.79 eV. By the forces that set off that motion, the phonons' mean energy is 58 meV, and so the Huang–Rhys factor is 22. That makes the band 0.64 eV wide at half its height in the cold, and 0.71 eV at 300 K. The two states' parabolas cross 1.5 eV up, which is the classical barrier to capture without light. Any error in DD-RSH-CAM's gap passes into these energies. Stiff modes rule the phonons' mean energy, so the Huang–Rhys factor is a lower bound. This hybrid's light wasn't checked against measurement.", "At a charge of −1 the defect has more electrons than its kind usually holds. The extra electrons may be trapped on the host's atoms beside it, and no run shows whether they would be lower if trapped far away.", "Only its likeliest places were calculated, so a lower one may have been missed. At a charge of −1 the larger supercell changed the energy by far more than is usual, so the two cells may have relaxed to different structures, and the energies and levels there are less sure. Only the nearest neighbours are listed, so longer bonds may be left out.", "The functionals r²SCAN, HSE06 and DD-RSH-CAM agree that this defect can turn positive (a donor level), and that it is stable at a charge of +1 and 0. A level counts here however deep it is, and needn't dope the crystal. Further charges may be stable in each. The one level that can be compared is (+1/0): r²SCAN, HSE06 and DD-RSH-CAM put it 72%, 74% and 73% of the way up their gaps, and differ by 2% of the gap. These results aren't independent: each hybrid starts from r²SCAN's structures and spins and tries no other charge, and r²SCAN takes HSE06's band edges.", "Across a series of dopants between the atoms in this crystal, r²SCAN, HSE06 and DD-RSH-CAM mostly agree on the trend of the levels that all three give as values. Among 16 dopants, 144 pairs of those levels have the same charges and lie at least 5% of the gap apart in some functional, and all three put 138 of these pairs in the same order. That leaves out any level that one of them doesn't settle, on which they may agree less. On whether a dopant can turn positive, negative, both or neither anywhere in the gap, they agree for 16 of the 16 whose stable charges all three give.", "The remaining notes are on the crystal's structure and ground state.", "Another structure of this formula, a measured one (COD 1200018) in space group R-3m, whose strongest bonds, judged by their lengths, form layers, lies 113 meV per atom below the crystal."]}, "run_times": {"this_property": ["Our DFT code, r²SCAN DFPT permittivity and Born charges with their ground state (2 atoms, 9×9×9 k-mesh, further k-points of its own for the field's response): 3 s on 4 vCPUs (Intel Xeon 6975P-C).", "Our DFT code, RPA@r²SCAN dielectric matrix at one q-point with its ground state (2 atoms, 3×3×3 k-mesh, 101 empty bands, 150 eV screening cutoff): 1 s on 4 vCPUs (AMD EPYC).", "Our DFT code, DD-RSH-CAM single point (2 atoms, 432 k-points): 1 s on 16 vCPUs (AMD EPYC).", "Our DFT code, DD-RSH-CAM's screened stand-in single point with band energies (2 atoms, 432 k-points, bands at 2 k-points): 2 s on 16 vCPUs (AMD EPYC).", "Our DFT code, r²SCAN single point (2 atoms, 9×9×9 k-mesh): 3 s on 4 vCPUs (AMD EPYC).", "Our DFT code, HSE06 single point with band energies (2 atoms, 432 k-points, bands at 2 k-points): 3 s on 16 vCPUs (Intel Xeon).", "Our DFT code, r²SCAN single point with band energies (2 atoms, 12×12×12 k-mesh, bands at 4 k-points): 2 s on 4 vCPUs (AMD EPYC).", "Our DFT code, r²SCAN DFPT Γ-point phonons, permittivity and Born charges with their ground state (2 atoms, 9×9×9 k-mesh, further k-points of its own for the field's response): 4 s on 4 vCPUs (AMD EPYC).", "pydefect, finite-size charge corrections, 18 runs: 1 to 3 s each on 4 vCPUs (AMD EPYC), summing to 38 s.", "Its runs, timed or not, include those on the perfect crystal, and the semilocal search for the defect's structures."]}}